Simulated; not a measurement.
{"property": "core-level binding energies and their shifts (XPS)", "surface": "α-cristobalite SiO₂(101) with 4.9 single silanols per nm²", "species": "What this step leaves on the surface.", "step": "Oxidant's insertion, on α-cristobalite SiO₂(101) with 4.9 single silanols per nm²: first SiH₂I₂ binds at O–H and loses I as HI; and in this step O₃ enters the grafted atom's bond to H", "equation": "O–SiH₂I* + O₃ → O–SiHI(OOOH)*", "notation": "A star marks what is bound to the surface. The atoms before a grafted atom count the surface's hydrogens that its ligands have taken, and it may be bonded to more.", "molecules": ["SiH₂I₂, diiodosilane", "O₃, ozone"], "structure_from": "r²SCAN+rVV10 in our DFT code relaxed it, after a search with a learned potential. In that functional the step's energy is -3.99 eV, where a negative one is downhill. That doesn't show that the step occurs, and the product may have lower forms.", "slab": "The slab was cut from the bulk crystal, with two sheets of tetrahedra. Its lowest layers are held at the bulk's places, and their cut bonds are capped with H. Its top was annealed with the learned potential PET-MAD-S 1.6, and r²SCAN+rVV10 then chose among several forms. Here its cell has 67 O, 33 Si, 17 H and I in all, on 1.63 nm², which makes 0.61 of the added species per nm².", "definition": "A binding energy is the energy that takes one electron out of that atom's core shell, with the other electrons relaxed and the nuclei held, as in the main line of an X-ray photoelectron spectrum (XPS). It counts from the clean face's vacuum level, with the substrate's own lines held where they are on the clean face, as spectra are aligned in practice. A measured spectrum counts from the sample's Fermi level, and so lies several eV lower, so it's the distances between the lines here, the substrate's included, that compare with one. A shift is this line less the other, so that a positive one is a higher binding energy. Its initial-state part is the change in the depth of the shell's Kohn–Sham level without a hole, and its final-state part is the rest, which is negative where the hole is better screened. Satellites, multiplets and vibrations are left out.", "method": "Plane-wave PAW DFT in VASP 6.6.1, in r²SCAN, HSE06 and PBEsol, all on that one structure, with a cutoff of 450 eV, real-space projectors, Gaussian smearing of 0.05 eV, the Γ point, and the Coulomb kernel cut off across the vacuum. The PAW files are O, Si_GW, H and I. Each energy is the difference of two self-consistent total energies, with and without the hole (ΔSCF). The hole is spherical and has no spin, and the rest of the core is frozen. The runs have no spin. The electron leaves the slab. Our own classical correction turns the thin slab, with a hole in every cell, into a thick solid with one hole. It treats the hole as a charge in a layered dielectric (after Komsa and Pasquarello, Phys. Rev. Lett. 110, 095505, 2013), whose permittivity is the slab's own answer to a field in r²SCAN. With a hole the bands' fillings are held, with few or no empty bands, so VASP's warnings of too few bands and of their order are expected. The energy is minimised until a step gains under 3 meV, or for at most 16 steps (twice, if those still gain over 30), in PBEsol from the ground state's orbitals, and then in each other functional from the last one's. That aims at the state which grows out of the ground state, though where the hole pulls an empty level down, electrons can drift into it. Charges are Bader's, from critic2, and count the hole's own. They're only a rough guide to a shift, since a hole makes its atom's basin swell, and the border between two atoms of one element moves easily. So a species' gain of Bader electrons overstates what the hole draws from the slab, most of all where its atom is bonded to the surface. A bond here is a distance within about 0.4 Å of the sum of two covalent radii. For H that is 0.3 Å, so a line's fragment may be named without an H that bridges to the surface.", "scale": "The calculation gives only differences, so each functional is made to match one measured line of each element, which no shift depends on: Si 2p3/2 at 107.1 eV in SiH4 gas (our estimate from the 107.3 eV that Ozaki et al., 2016 give for Si 2p, which we take for the doublet's centre); I 3d5/2 at 627.56 eV in HI gas (as given by Beach, 1985); O 1s at 539.9 eV in H2O gas (as given by Ozaki et al., 2016).", "known_errors": "Our lab check was on OH, water and small molecules on oxides, half of them on TiO₂. r²SCAN missed 14 measured shifts between two lines of one element in one sample by 0.30 eV on average, or 11% of their mean size (HSE06 by 0.31 eV and PBEsol by 0.29 eV), and by 1.1 at most, and had the right sign in 14 of the 14 of 0.2 eV or more. It missed 4 distances between lines of unlike elements by 0.34 eV on average, or 0.16% (HSE06 by 0.26 eV and PBEsol by 0.53 eV), and by 0.5 at most. That met our own marks. It had no case like this one, with such a species on this sort of substrate, so these values' errors may be larger. On the molecules by which we chose the PAW files, r²SCAN's shifts differed on average from those of all-electron PySCF, whose whole core relaxes, by 0.18 eV for Si (7%; 6 molecules; 0.11 eV in the final-state part alone), 0.05 eV for I (1%; 3 molecules; 0.32 eV in the final-state part alone) and 0.03 eV for O (2%; 8 molecules; 0.05 eV in the final-state part alone). In tests on a few insulators and semiconductors, a line moved by 0.03 eV on average and 0.16 at most with the holes twice as far apart, at the same coverage (21 holes, in PBEsol); by 0.03 eV on average and 0.10 at most with a thicker slab (9 holes, in PBEsol); by 0.01 eV on average and 0.08 at most with a finer k-mesh (15 holes, in PBEsol); by 0.03 eV on average and 0.13 at most with a cutoff of 600 eV and exact projectors (9 holes, in r²SCAN). Between our thin slabs of one compound, the distance of the substrate's own lines from each other varies by up to about 0.4 eV (0.7 in SrTiO₃). No shift of a surface species from a free molecule was checked against measurements, and such a one also has the error of the face's vacuum level. The lines are for this coverage, and include the field of the species in the other cells. In three PBEsol tests outside metals, a quarter of the coverage moved a line by 0.14 to 0.37 eV, or 14 to 27% of the species' change to the vacuum level. A line also depends on its structure: bonds 0.02 Å shorter moved one molecule's Hf 4f by 0.22 eV.", "substrate": {"about": "Its own lines are of a hole on one atom near the clean slab's middle, which is only 4 Å under its outermost atoms, moved by their initial-state shifts to the mean of that element's atoms there.", "binding_energy_eV": {"Si 2p3/2": {"r²SCAN": 108.64, "HSE06": 108.69, "PBEsol": 108.4}, "O 1s": {"r²SCAN": 537.97, "HSE06": 537.95, "PBEsol": 537.94}}, "electronic_permittivity_in_the_slab's_middle_in_r²SCAN": 2.2, "change_of_the_vacuum_level_from_the_clean_face's_in_r²SCAN_eV": 0.06}, "lines": [{"line": "Si 2p3/2", "atom": "Si1", "which_is": "Si in H2IO3Si, bonded to H, O and I, and to O of the surface", "atoms_like_it_with_itself": 1, "bond_lengths_ang": {"H": [1.47], "O": [1.66], "I": [2.44], "surface O": [1.62]}, "height_over_the_clean_face's_outermost_heavy_atom_ang": 1.6, "binding_energy_eV": {"r²SCAN": 108.26, "HSE06": 108.36, "PBEsol": 108.08}, "shifts": [{"from": "the substrate's own line", "eV": {"r²SCAN": -0.38, "HSE06": -0.33, "PBEsol": -0.33}, "initial-state_part_in_r²SCAN_eV": 0.02, "final-state_part_in_r²SCAN_eV": -0.4}, {"from": "free SiH2I2's Si bonded to 2 H and 2 I", "eV": {"r²SCAN": 0.24, "HSE06": 0.29, "PBEsol": 0.11}, "initial-state_part_in_r²SCAN_eV": 0.4, "final-state_part_in_r²SCAN_eV": -0.16}], "in_r²SCAN": {"bader_charge_without_and_with_the_hole_e": [2.83, 2.26], "species'_gain_of_bader_electrons_with_the_hole": 0.22, "correction_for_the_hole's_images_already_included_eV": 2.22}}, {"line": "I 3d5/2", "atom": "I2", "which_is": "I in H2IO3Si, bonded to Si", "atoms_like_it_with_itself": 1, "bond_lengths_ang": {"Si": [2.44]}, "hydrogen_bonds": ["accepted from O, 2.95 Å from the H"], "height_over_the_clean_face's_outermost_heavy_atom_ang": 1.8, "binding_energy_eV": {"r²SCAN": 626.3, "HSE06": 626.34, "PBEsol": 626.27}, "shifts": [{"from": "free SiH2I2's I bonded to Si", "eV": {"r²SCAN": -0.34, "HSE06": -0.3, "PBEsol": -0.38}, "initial-state_part_in_r²SCAN_eV": 0.24, "final-state_part_in_r²SCAN_eV": -0.58}], "in_r²SCAN": {"bader_charge_without_and_with_the_hole_e": [-0.56, 0.14], "species'_gain_of_bader_electrons_with_the_hole": 0.11, "correction_for_the_hole's_images_already_included_eV": 2.23}}, {"line": "O 1s", "atom": "O3", "which_is": "O in H2IO3Si, bonded to H and O", "atoms_like_it_with_itself": 1, "bond_lengths_ang": {"H": [0.99], "O": [1.4]}, "hydrogen_bonds": ["accepted from O, 2.06 Å from the H", "donated to O, 1.83 Å from the H"], "height_over_the_clean_face's_outermost_heavy_atom_ang": 1.1, "doubt": "Its energy was slow to settle, probably as electrons drifted into a level that the hole pulls down. So every functional's value may include some or all of that transfer, and a measured line may be split, or lie higher. ", "binding_energy_eV": {"r²SCAN": 539.65, "HSE06": 539.77, "PBEsol": 539.6}, "shifts": [{"from": "the substrate's own line", "eV": {"r²SCAN": 1.68, "HSE06": 1.81, "PBEsol": 1.66}, "initial-state_part_in_r²SCAN_eV": 1.81, "final-state_part_in_r²SCAN_eV": -0.13}, {"from": "free O3's O bonded to O", "eV": {"r²SCAN": -2.1, "HSE06": -1.99, "PBEsol": -2.18}, "initial-state_part_in_r²SCAN_eV": -0.77, "final-state_part_in_r²SCAN_eV": -1.33}], "in_r²SCAN": {"bader_charge_without_and_with_the_hole_e": [-0.58, -0.44], "species'_gain_of_bader_electrons_with_the_hole": 0.1, "correction_for_the_hole's_images_already_included_eV": 2.19}}, {"line": "O 1s", "atom": "O4", "which_is": "O in H2IO3Si, bonded to O and Si", "atoms_like_it_with_itself": 1, "bond_lengths_ang": {"O": [1.49], "Si": [1.66]}, "height_over_the_clean_face's_outermost_heavy_atom_ang": 2.1, "doubt": "Its energy was slow to settle, probably as electrons drifted into a level that the hole pulls down. So every functional's value may include some or all of that transfer, and a measured line may be split, or lie higher. ", "binding_energy_eV": {"r²SCAN": 538.7, "HSE06": 538.88, "PBEsol": 538.67}, "shifts": [{"from": "the substrate's own line", "eV": {"r²SCAN": 0.73, "HSE06": 0.93, "PBEsol": 0.73}, "initial-state_part_in_r²SCAN_eV": 1.39, "final-state_part_in_r²SCAN_eV": -0.66}, {"from": "free O3's O bonded to O", "eV": {"r²SCAN": -3.05, "HSE06": -2.87, "PBEsol": -3.1}, "initial-state_part_in_r²SCAN_eV": -1.19, "final-state_part_in_r²SCAN_eV": -1.86}], "in_r²SCAN": {"bader_charge_without_and_with_the_hole_e": [-0.84, -0.5], "species'_gain_of_bader_electrons_with_the_hole": 0.1, "correction_for_the_hole's_images_already_included_eV": 2.23}}, {"line": "O 1s", "atom": "O5", "which_is": "O in H2IO3Si, bonded to 2 O", "atoms_like_it_with_itself": 1, "bond_lengths_ang": {"O": [1.4, 1.49]}, "height_over_the_clean_face's_outermost_heavy_atom_ang": 2.2, "doubt": "Its energy was slow to settle, probably as electrons drifted into a level that the hole pulls down. So every functional's value may include some or all of that transfer, and a measured line may be split, or lie higher. ", "binding_energy_eV": {"r²SCAN": 540.76, "HSE06": 540.95, "PBEsol": 540.75}, "shifts": [{"from": "the substrate's own line", "eV": {"r²SCAN": 2.79, "HSE06": 3.0, "PBEsol": 2.81}, "initial-state_part_in_r²SCAN_eV": 3.39, "final-state_part_in_r²SCAN_eV": -0.6}, {"from": "free O3's O bonded to 2 O", "eV": {"r²SCAN": -6.53, "HSE06": -6.57, "PBEsol": -6.5}, "initial-state_part_in_r²SCAN_eV": -4.2, "final-state_part_in_r²SCAN_eV": -2.33}], "in_r²SCAN": {"bader_charge_without_and_with_the_hole_e": [-0.05, 0.02], "species'_gain_of_bader_electrons_with_the_hole": 0.1, "correction_for_the_hole's_images_already_included_eV": 2.22}}, {"line": "O 1s", "atom": "O6", "which_is": "surface O bonded to Si, and to Si of the species", "atoms_like_it_with_itself": 1, "bond_lengths_ang": {"Si": [1.62], "species Si": [1.62]}, "height_over_the_clean_face's_outermost_heavy_atom_ang": 0.1, "binding_energy_eV": {"r²SCAN": 538.17, "HSE06": 538.15, "PBEsol": 538.14}, "shifts": [{"from": "the substrate's own line", "eV": {"r²SCAN": 0.2, "HSE06": 0.2, "PBEsol": 0.2}, "initial-state_part_in_r²SCAN_eV": 0.32, "final-state_part_in_r²SCAN_eV": -0.12}], "in_r²SCAN": {"bader_charge_without_and_with_the_hole_e": [-1.62, -0.92], "correction_for_the_hole's_images_already_included_eV": 2.11}}], "agreement_of_the_functionals": {"shifts_whose_sign_they_agree_on": 10, "shifts_whose_sign_they_disagree_on": 0, "their_mean_span": "0.14 eV, or 8% of the shifts' mean size"}, "clean_face's_top_atoms'_binding_energies_in_r²SCAN_eV": ["O bonded to H and Si, 0.3 Å deep: 538.52", "Si bonded to 4 O, 1.4 Å deep: 108.74", "O bonded to 2 Si, 1.3 Å deep: 538.13", "Si bonded to 4 O, 1.8 Å deep: 108.64", "O bonded to 2 Si, 1.9 Å deep: 538.04", "Si bonded to 4 O, 2.3 Å deep: 108.73", "O bonded to 2 Si, 2.9 Å deep: 537.98", "Si bonded to 4 O, 2.9 Å deep: 108.63"], "structure": {"about": "In Å, with z along the outward normal. The atoms with lines are numbered, and the rest of the species and the slab's nearest atoms follow.", "cell_ang": [[12.857, 0.0, 0.0], [-2.052, 12.692, 0.0], [0.0, 0.0, 21.0]], "atoms": ["Si1 0.00 0.00 0.00", "I2 -0.49 2.38 0.23", "O3 -1.72 -2.75 -0.50", "O4 -1.41 -0.69 0.54", "O5 -1.10 -2.15 0.61", "O6 0.27 -0.38 -1.55", "H -0.95 -2.96 -1.08", "H 1.15 -0.40 0.82", "Si 0.42 0.32 -3.00", "O 0.41 -3.86 -1.91", "H -2.92 -1.23 -1.21", "H 1.30 -3.71 -1.58", "O 1.67 1.33 -2.94", "O 0.60 -0.84 -4.11", "O -0.93 1.13 -3.35", "O -2.61 -2.74 -3.46", "H -3.11 2.26 -1.11", "O -3.32 -0.70 -1.91", "Si 0.28 -4.52 -3.40", "O -1.26 -4.91 -3.67", "O 2.78 -2.02 -3.37", "Si -2.74 -4.30 -3.88"]}, "run_times": ["the ground state of a slab in VASP, in PBEsol and then r²SCAN and then HSE06, with its answer to a field (118 atoms): 1,358 s on 16 vCPUs (AMD EPYC).", "a core hole of a slab in VASP, in PBEsol and then r²SCAN and then HSE06, 6 runs (118 atoms): 476 to 1,200 s each on 16 vCPUs (AMD EPYC, Intel Xeon)."]}